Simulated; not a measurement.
{"formula": "Y2O3", "space_group": "Ia-3", "property": "point defect", "of": {"defect": "Sr on Y's site", "site": ["Y", "8a", 0, 0, 0]}, "method": {"name": "r²SCAN supercell at one k-point, searched from several starting structures in PBEsol, corrected for its size, and set against HSE06's band edges, with the energies of the states that are stable or nearly so from a larger supercell of 160 atoms", "program": "VASP 6.6.1, with our DFT code for the band edges and the permittivity, and pydefect 0.10.1 for the correction", "known_error": "Twenty-four acceptors' levels were 0.26 eV from measured ones on average, and mostly too deep, and localised holes were up to 0.8 eV too deep; formation energies were 0.5 eV off for Schottky and Frenkel pairs, nearly all in halides, and a like calculation of neutral oxygen vacancies was 0.8 eV off; those tests had no larger supercell, with which 21 acceptors' error fell from 0.22 to 0.16 eV."}, "notes": ["Only the nearest neighbours are listed, so longer bonds may be left out. An element's sites are numbered in the order in which the structure lists them. HSE06 often makes so wide a gap too narrow, by a few tenths of an eV or, in the widest, by over 2 eV, so levels may lie further from one edge or both than is given, and one just inside the true gap may be missed. The edges' error also passes into the formation energies of charged states, and of those with a shallow or localised carrier.", "The remaining notes are on the crystal's structure and ground state.", "The gap in r²SCAN is typically 20 to 30% too narrow, by our tests."], "caution": "Some of these results are doubtful; see the notes after them.", "values": {"host_band_gap_eV": 5.65, "stable_charges": [0, -1], "further_charges_may_be_stable": true, "transition_levels": [{"charges": "0/-1", "above_valence_band_eV": 1.03, "below_conduction_band_eV": 4.62, "kind": "hole localised at the defect"}], "formation_energy_with_fermi_level_at_valence_band_top_eV": {"+1": 2.22, "0": 1.79, "-1": 2.82}, "formation_energy_with_fermi_level_in_mid_gap_eV": -0.01, "growth_for_these_energies": {"favours_the_defect": "most", "chemical_potentials_from_elements_at_0_K_eV": {"Sr": -4.93, "Y": -8.03}, "in_equilibrium_with": ["O₂ gas at 1000 K and 1 bar", "solid SrY₂O₄ from the Materials Project"]}, "unpaired_electrons": {"0": 1, "-1": 0}, "capture_of_a_carrier": {"charge_before": 0, "captures": "electron", "zero_phonon_line_eV": 4.62, "relaxation_energy_eV": 1.1, "mean_phonon_energy_meV": 49, "huang_rhys_factor": 22.5, "classical_barrier_to_nonradiative_capture_eV": 2.83, "emission_peak_if_radiative_eV": 3.53, "emission_width_at_300_K_eV": 0.63}}, "structure": {"cell": {"a": 10.61}, "sites": [["Y", "8a", 0, 0, 0], ["Y", "24d", 0.2826, 0, 0.25], ["O", "48e", 0.0983, 0.1408, 0.6299]], "relaxed_in": "r²SCAN", "starting_structure": "a measured one from the Crystallography Open Database"}, "ground_state": {"method": "r²SCAN", "program": "our DFT code", "energy_above_hull_meV_per_atom": 0, "magnetic_order": "none"}, "notes_on_the_results": {"notes": ["Charges from +1 to −1 were calculated, in a supercell of 80 atoms whose images lie 10.6 Å apart. There, at one mean-value k-point, away from Γ, VASP relaxed 44 defect structures with PBEsol, and then, with r²SCAN, the best at each charge that the defect held. A relaxation stops, often at its first step in the second functional, once it is predicted to gain under 4 meV more in the first or 8 meV in the second, and that gain is counted. One that runs out of steps may have up to 50 meV left. The size correction (after Kumagai and Oba) uses a static permittivity of 12.8. Each of two sites of Y had its own search through the charges. The numbers here are for the site Y1, on which the defect costs least in r²SCAN, to within 0.05 eV, at a charge of 0.", "Aligned by the mean electrostatic potential, HSE06's valence-band top lies 0.74 eV below r²SCAN's, and its conduction-band bottom 0.24 eV above r²SCAN's, whose gap is 4.67 eV with the supercell's settings. Unless it is said below, a deep level stays put while those edges move, so its depth changes by that edge's shift.", "With r²SCAN, VASP also relaxed the states that are stable or nearly so in a larger supercell, of 160 atoms whose images lie 15.0 Å apart, and corrected them likewise. That changed their energies by +0.01 eV at 0 with the hole trapped, 0.00 eV at 0 with the hole trapped in another way and 0.00 eV at −1. The results include those changes, while the structures, the relaxation that follows a capture and any other state's energy are the first cell's. Counting from the valence-band top, the first cell alone gave (0/−1) at 1.04 eV.", "At the level (0/−1) the hole is localised on a single O (one with 1 Sr and 3 Y neighbours). Its energy is taken from the orbital that it empties, in the distorted cell with that orbital filled, since r²SCAN would spread it out, and moves with the valence-band top from r²SCAN to HSE06. It isn't known whether the defect can turn positive, since no starting structure put a second hole into the first one's distortion.", "At a charge of −1, it has 6 O at 2.46 Å, where Y had 6 O at 2.28 Å. At a charge of 0 the defect has the localised hole. 61% of its orbital is on one O, with 16% on another O nearby. The first O's 3 bonds to Y, of 2.20 to 2.31 Å, lengthen by between 0.05 and 0.17 Å, and its bond to Sr, of 2.46 Å, lengthens by 0.12 Å.", "At a charge of +1 it or the atoms near it can rearrange, but the best such structure that was found misses being stable by 0.43 eV where it comes nearest: it has 6 O at 2.36 to 2.52 Å, where Y had 6 O at 2.28 Å, and lies 0.5 Å off the site, and one O atom has moved 1.5 Å off its site, and two O have formed a bond of 1.51 Å.", "At a charge of 0 the defect can capture an electron from the conduction-band bottom, which frees 4.62 eV. The atoms then move, by 2.5 amu^½ Å in mass-weighted distance, and give 1.10 eV to phonons, so the emission peaks at 3.53 eV. Of that relaxation, 0.32 eV is the correction for the cell's size, mostly for the ions' polarisation beyond it. The motion and its forces are only those within the cell. By the forces that set off that motion, the phonons' mean energy is 49 meV, and so the Huang–Rhys factor is 22. That makes the band 0.55 eV wide at half its height in the cold, and 0.63 eV at 300 K. The two states' parabolas cross 2.8 eV up, which is the classical barrier to capture without light. Any error in HSE06's gap passes into these energies. Stiff modes rule the phonons' mean energy, so the Huang–Rhys factor is a lower bound. The electron is taken from its band's edge, though by this method it first traps itself in this crystal, by perhaps 0.41 eV, which would lower the zero-phonon line by as much. In our tests in GaN, this method's emission peaks were 0.15 to 0.9 eV too low.", "The levels on the other site are only for information, and are from r²SCAN's energies in the first supercell, counted from HSE06's valence-band top. On Y2 it costs 0.11 eV more in mid-gap, and has (+1/0) unsettled at 0.22 eV; (0/−1) at 1.07 eV.", "By this method a hole also traps itself in the perfect crystal, by 0.51 eV, so no more than the rest of its depth binds it to the defect.", "O₂ is taken as no richer than at 1000 K and 1 bar, and all else is at 0 K. With the Fermi level less than 2.83 eV below the conduction-band bottom its energy is below zero, so it would form until it had pushed the Fermi level back.", "The functionals r²SCAN, HSE06 and DD-RSH-CAM agree that this defect can turn negative (an acceptor level), but not on whether it can also turn positive (a donor level): in r²SCAN it is stable at a charge of 0 and −1; in HSE06 and DD-RSH-CAM at +1, 0 and −1. A level counts here however deep it is, and needn't dope the crystal. Further charges may be stable in each. Of the levels that can be compared, (0/−1) differs most: r²SCAN, HSE06 and DD-RSH-CAM put it 18%, 12% and 28% of the way up their gaps, and differ by 16% of the gap. These results aren't independent: each hybrid starts from r²SCAN's structures and spins and tries no other charge, and r²SCAN takes HSE06's band edges.", "Across a series of dopants on Y's site in this crystal, r²SCAN, HSE06 and DD-RSH-CAM mostly agree on the trend of the levels that all three give as values. Among 10 dopants, 11 pairs of those levels have the same charges and lie at least 5% of the gap apart in some functional, and all three put 9 of these pairs in the same order. That leaves out any level that one of them doesn't settle, on which they may agree less. On whether a dopant can turn positive, negative, both or neither anywhere in the gap, they agree for 6 of the 8 whose stable charges all three give.", "The remaining notes are on the crystal's structure and ground state.", "Only estimates put some other structures of this formula higher, so one may still be lower. They rest partly on a stored DFT result in ABINIT's r²SCAN, shifted by a fit to the scale of our DFT code's r²SCAN, and partly on structures that a learned potential relaxed, and DFT didn't."]}, "run_times": {"this_property": ["Our DFT code, r²SCAN single point (40 atoms, 3×3×3 k-mesh): 11 s on 4 vCPUs (Intel Xeon 6975P-C).", "Our DFT code, HSE06 single point with band energies (40 atoms, 2×2×2 k-mesh, bands at 2 k-points): 1.7 min on 16 vCPUs (AMD EPYC).", "Our DFT code, r²SCAN single point with band energies (40 atoms, 32 k-points, bands at 4 k-points): 79 s on 4 vCPUs (AMD EPYC 7R43).", "Our DFT code, r²SCAN DFPT Γ-point phonons, permittivity and Born charges with their ground state (40 atoms, 3×3×3 k-mesh, further k-points of its own for the field's response): 6 s on one H100 GPU.", "pydefect, finite-size charge corrections, 59 runs: 2 to 5 s each on 4 vCPUs, summing to 2.5 min.", "Its runs, timed or not, include those on the perfect crystal, and any on an element, but not those behind its hull of competing phases."]}}